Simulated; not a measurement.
{"formula": "Ba2DyCu4O8", "space_group": "Cmmm", "property": "electric field gradients and quadrupole couplings", "method": {"name": "r²SCAN", "program": "our DFT code", "known_error": "In our tests on 74 crystals, none a known magnet or with a U, 83 quadrupole couplings lay typically 10% from the measured ones, but small ones can be far off, and in four salts with nearly degenerate d orbitals Fe's Mössbauer splittings were mostly 1.6 to 3 times too large."}, "notes": ["The gradients are for atoms at rest. Vzz is the tensor's principal value of largest size. A coupling is the size of eQVzz/h, for the isotope's tabulated quadrupole moment Q (Stone, IAEA, INDC(NDS)-0833, 2021). A site's number counts its element's sites in the structure's order.", "The gradients are those of the magnetic state, whose order, uneven filling of the orbitals or slight distortion can give a site a gradient or an asymmetry that the structure's symmetry forbids. Where it makes a site's atoms differ, the largest is given. An NQR line leaves out the hyperfine field of that order, which would split it.", "In our tests on five metals of lanthanides with 4f in the core, each relaxed in both codes, our DFT code's and VASP's gradients at atoms other than the lanthanide and Pt differed by up to a quarter, and small ones and their asymmetries by more.", "Any hyperfine field from the 4f moments of Dy is left out.", "The remaining notes are on the crystal's structure and ground state.", "Dy is calculated as trivalent, with its 4f electrons held in the core, so their moment and levels are left out. Its PAW file is pslibrary's, regenerated with an added f projector that was set by agreement with VASP.", "Without a U, r²SCAN can turn an insulating oxide or halide with moments into a metal.", "r²SCAN can give a metal moments that are too large, or that the real one lacks, and can choose the wrong order."], "caution": "Some of these results are doubtful; see the notes after them.", "structure": {"cell": {"a": 3.852, "b": 27.091, "c": 3.855}, "sites": [["Ba", "4i", 0, 0.1351, 0], ["Dy", "2a", 0, 0, 0], ["Cu", "4j", 0, 0.2872, 0.5], ["Cu", "4j", 0, 0.4392, 0.5], ["O", "4i", 0, 0.4474, 0], ["O", "4j", 0, 0.0523, 0.5], ["O", "4j", 0, 0.2182, 0.5], ["O", "4j", 0, 0.3544, 0.5]], "relaxed_in": "r²SCAN", "starting_structure": "a calculated one from the Materials Project"}, "values": {"sites": {"Ba": {"Vzz_1e21_V_per_m2": 10.5, "asymmetry": 0.63, "isotope": "137Ba", "quadrupole_coupling_size_MHz": 59.7, "highest_NQR_line_MHz": 31.8}, "Dy": {"Vzz_1e21_V_per_m2": null}, "Cu1": {"Vzz_1e21_V_per_m2": 6.27, "asymmetry": 0.68, "Vzz_axis": "along a (towards a neighbouring O)", "isotope": "63Cu", "quadrupole_coupling_size_MHz": 33.4, "highest_NQR_line_MHz": 17.9}, "Cu2": {"Vzz_1e21_V_per_m2": -6.84, "asymmetry": 0.06, "Vzz_axis": "along b", "isotope": "63Cu", "quadrupole_coupling_size_MHz": 36.4, "highest_NQR_line_MHz": 18.2}, "O1": {"Vzz_1e21_V_per_m2": 11.0, "asymmetry": 0.23, "isotope": "17O", "quadrupole_coupling_size_MHz": 6.81, "highest_NQR_line_MHz": 2.02}, "O2": {"Vzz_1e21_V_per_m2": 11.1, "asymmetry": 0.21, "isotope": "17O", "quadrupole_coupling_size_MHz": 6.84, "highest_NQR_line_MHz": 2.04}, "O3": {"Vzz_1e21_V_per_m2": 11.4, "asymmetry": 0.89, "isotope": "17O", "quadrupole_coupling_size_MHz": 7.03, "highest_NQR_line_MHz": 1.89}, "O4": {"Vzz_1e21_V_per_m2": 12.2, "asymmetry": 0.21, "isotope": "17O", "quadrupole_coupling_size_MHz": 7.55, "highest_NQR_line_MHz": 2.25}}}, "ground_state": {"method": "r²SCAN", "program": "our DFT code", "energy_above_hull_meV_per_atom": 0, "magnetic_order_without_4f_moments": "antiferromagnetic"}, "notes_on_the_results": {"notes": ["In 10²¹ V/m², Vzz comes out as −3.63 (asymmetry 0.35) at Dy. That isn't given as a value, since the 4f electrons are frozen as a round shell, which leaves out their own gradient.", "By Löwdin's projections, Cu1's d orbitals hold 9.28 electrons, and dxy + dx²−y² − (dxz + dyz)/2 − dz² is +0.23, with z along the axis of Vzz; Cu2's d orbitals hold 9.31 electrons, and dxy + dx²−y² − (dxz + dyz)/2 − dz² is −0.46, with z along the axis of Vzz. These counts move charge from anions to cations, so they compare only between sites with like neighbours, and to about 0.03 electron. A positive imbalance makes Vzz more positive, but uneven p orbitals, which aren't counted, often outweigh it.", "At Ba, O1, O2, O3 and O4, a coarser mesh of k-points may change the gradient by up to a quarter, or by 0.04 × 10²¹ V/m² where it is small.", "Where the asymmetry is near 1, Vzz's sign and axis say little."]}, "run_times": {"this_property": ["Our DFT code, r²SCAN single point with electric field gradients, 2 runs (30 atoms, spin-polarised): 65 s (147 k-points) and 1.8 min (288 k-points) on 16 vCPUs (AMD EPYC).", "Our DFT code, r²SCAN single point (30 atoms, 242 k-points, spin-polarised): 1.9 min on 16 vCPUs (AMD EPYC).", "Together these used 77 vCPU-minutes."]}}